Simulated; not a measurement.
{"formula": "HgCdTe2", "space_group": "P3m1", "property": "point defect", "of": {"defect": "interstitial H"}, "method": {"name": "DD-RSH-CAM supercell at one k-point, with the atoms held where r²SCAN+rVV10 left them after a search in PBEsol, and corrected for its size", "program": "VASP 6.6.1, with our DFT code for the band gap and the permittivities, and pydefect 0.10.1 for the correction", "known_error": "Hydrogen's levels were 0.13 eV from measured ones on average in eight semiconductors."}, "notes": ["Those differ slightly, which adds to the error of any difference between the runs, and can by itself fail a check.", "Charges from +1 to −1 were calculated, in a supercell of 48 atoms whose images lie 11.9 Å apart. There, at one mean-value k-point, away from Γ, VASP relaxed twelve defect structures with PBEsol, and then, with r²SCAN+rVV10, the best at each charge that the defect held. A relaxation stops, often at its first step in the second functional, once it is predicted to gain under 4 meV more in the first or 8 meV in the second, and that gain is counted. One that runs out of steps may have up to 50 meV left. The size correction (after Kumagai and Oba) uses a static permittivity of 14.0 to 14.4 by axis, from our DFT code's perturbation theory with r²SCAN. That functional gives this crystal a direct gap of only 0.24 eV, so the permittivity is a rough one, from a coarse k-mesh that avoids the points of high symmetry.", "A shallow level's depth isn't the hybrid's own, since the model takes its mass and permittivity from the study in r²SCAN.", "The remaining notes are on the crystal's structure and ground state.", "With spin–orbit coupling a gap in r²SCAN+rVV10 is usually too narrow, so it needn't be nearer the real one than the gap without."], "caution": "Some of these results are doubtful; see the notes after them.", "values": {"host_band_gap_eV": 0.87, "stable_charges": [1, 0], "transition_levels": [{"charges": "+1/0", "above_valence_band_eV": 0.87, "below_conduction_band_eV": 0.0, "kind": "shallow donor"}]}, "structure": {"cell": {"a": 4.606, "c": 7.556}, "sites": [["Hg", "1a", 0, 0, 0], ["Cd", "1b", "1/3", "2/3", 0.4985], ["Te", "1a", 0, 0, 0.3747], ["Te", "1b", "1/3", "2/3", 0.8731]], "relaxed_in": "r²SCAN+rVV10", "starting_structure": "a calculated one from the Open Quantum Materials Database"}, "ground_state": {"method": "r²SCAN+rVV10", "program": "our DFT code", "energy_above_hull_meV_per_atom": 9, "magnetic_order": "none"}, "notes_on_the_results": {"notes": ["VASP then ran DD-RSH-CAM on three of the defect's structures and on the perfect cell, with the atoms held. Those are the states that were stable in r²SCAN or might become so, and the hybrid hasn't tested any other charge. The valence-band top is the perfect cell's highest level, moved by r²SCAN's step from its k-point to the true top, and the gap of 0.9 eV is DD-RSH-CAM's by our DFT code. Spin–orbit coupling is left out, and may narrow that gap by up to a few tenths of an eV. DD-RSH-CAM's share of exact exchange falls from 100% at short range to 9% at long range, which is the inverse of the crystal's electronic permittivity, and is half way between at 0.4 Å.", "As the Fermi level rises through the gap, the defect's charge goes from +1 to 0. (+1/0) is shallow: no deeper state of its electron was found, and a hydrogen-like model with a calculated band mass of 0.061 free-electron masses binds it by under 0.01 eV. No negative state was found to be stable in the gap (though the crossing (+1/−1) lies only 0.29 eV inside the conduction band).", "Counting from the valence-band top, the study from r²SCAN+rVV10's energies, in HSE06's gap of 0.6 eV, has (+1/0) shallow, under 0.01 eV from the conduction-band bottom by a hydrogen-like model.", "At a charge of +1, it has 1 Te at 1.68 Å.", "In DD-RSH-CAM some of the charge is in a band at a charge of 0, so that state is left out.", "These further numbers aren't settled. A state at a charge of 0 isn't counted, since some of the charge is in a band. If it is counted, then by DD-RSH-CAM's own states, at +1, 0 and −1, (+1/0) lies 0.97 eV inside the conduction band. The energy of so spread an electron depends on the cell. At its one k-point, the perfect crystal's lowest empty level lies 1.19 eV above the conduction-band bottom, and the electron gains up to 0.15 eV by exchange with itself.", "Only its likeliest places were calculated, so a lower one may have been missed. With so narrow a gap in r²SCAN the bands are far from parabolic, so the band mass is rough, and so is a shallow level's depth. Only the nearest neighbours are listed, so longer bonds may be left out.", "Another form of this crystal is 5 meV per atom lower, so this one may be unstable to a distortion that this supercell can't hold.", "The remaining notes are on the crystal's structure and ground state.", "In r²SCAN+rVV10, a gap as narrow as this crystal's is often half the real one, or less."]}, "run_times": {"this_property": ["Our DFT code, r²SCAN DFPT permittivity and Born charges with their ground state (4 atoms, 320 k-points, 1,183-point k-mesh for the density and further k-points of its own for the field's response): 22 s on 16 vCPUs (AMD EPYC).", "Our DFT code, RPA@r²SCAN dielectric matrix at one q-point with its ground state (4 atoms, 4 k-points, 1,246 empty bands, 150 eV screening cutoff): 8 s on 16 vCPUs (AMD EPYC).", "Our DFT code, DD-RSH-CAM single point (4 atoms, 144 k-points): 42 s on 16 vCPUs (AMD EPYC).", "Our DFT code, DD-RSH-CAM's screened stand-in single point with band energies (4 atoms, 144 k-points, bands at 4 k-points): 67 s on 16 vCPUs (AMD EPYC).", "Our DFT code, r²SCAN single point, 2 runs (4 atoms): 4 s (75 k-points) and 8 s (320 k-points) on 4 vCPUs (AMD EPYC).", "Our DFT code, r²SCAN single point with band energies, 4 runs (4 atoms, 196 k-points): from 7 s (bands at 7 k-points) to 11 s (bands at 117 k-points) on 4 vCPUs (AMD EPYC), summing to 35 s.", "Our DFT code, HSE06 single point (4 atoms, 144 k-points): 26 s on 16 vCPUs (AMD EPYC).", "Our DFT code, HSE06 single point with band energies (4 atoms, 144 k-points, bands at 4 k-points): 45 s on 16 vCPUs (AMD EPYC).", "Our DFT code, r²SCAN DFPT permittivity and Born charges with their ground state (4 atoms, 75 k-points): 2.5 min on 4 vCPUs (AMD EPYC).", "Our DFT code, r²SCAN DFPT Γ-point phonons with their ground state (4 atoms, 75 k-points): 6.7 min on 4 vCPUs (AMD EPYC).", "pydefect, finite-size charge corrections, 14 runs: 2 to 4 s each on 4 vCPUs, summing to 35 s.", "Its runs, timed or not, include those on the perfect crystal, and the semilocal search for the defect's structures."]}}